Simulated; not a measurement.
{"formula": "MnPtIrO6", "space_group": "P-31c", "property": "magnetic moments under pressure", "method": {"name": "r²SCAN+U (U = 1.7 eV on Mn), from cells of slightly less and more volume with the shape and atoms relaxed, at 0 K", "program": "dft", "known_error": "In our tests of r²SCAN on three strongly magnetic metals, the net moment's fall with pressure was within 12% of the measured one in two of them, but three times too small in YFe₂, and in 29 crystals whose d ln m/d ln V was 1 or more, another meta-GGA found no magnetic order in half, and typically differed by a factor of two in the rest."}, "notes": ["The values leave out spin–orbit coupling.", "The remaining notes are on the crystal's structure and ground state.", "The magnetic orders were compared without spin–orbit coupling, which is strong on Ir, and can change which is lowest.", "r²SCAN+U can choose the wrong magnetic order, or give one to a crystal that really has none."], "caution": "The crystal's structure or ground state is in some doubt; see the notes after the results.", "values": {"log_moment_slope_with_log_volume": 1.11, "hydrostatic_bulk_modulus_GPa": 97.9}, "structure": {"cell": {"a": 5.12, "c": 8.762}, "sites": [["Mn", "2b", 0, 0, 0], ["Pt", "2c", "1/3", "2/3", 0.25], ["Ir", "2d", "2/3", "1/3", 0.25], ["O", "12i", 0.0072, 0.3537, 0.629]], "relaxed_in": "r²SCAN+U (U = 1.7 eV on Mn)", "starting_structure": "a calculated one from the Alexandria database"}, "ground_state": {"method": "r²SCAN+U", "program": "dft", "energy_above_hull_meV_per_atom": 127, "magnetic_order": "ferrimagnetic"}, "notes_on_the_results": {"notes": ["With 2% less and more volume (steps of 0.02 in ln V), and the shape and atoms relaxed, in the same magnetic order, the pressure changes by +2.05 and −1.87 GPa, which is a bulk modulus of 97.9 GPa. Each 1% of volume changes a by 0.16% and c by 0.68%.", "The integral of the spin density's size, which is 0.77 μB per atom, changes by −2.38% when squeezed and by +2.07% when stretched, so d ln m/d ln V is 1.11. The net moment doesn't change.", "The remaining notes are on the crystal's structure and ground state.", "The crystal comes out as a metal with its U, which suits insulators: a U favours moments, and an order of charges or orbitals that would open a gap can be missed."]}, "run_times": {"this_property": ["r²SCAN+U relaxation in a fixed cell, 5 runs (18 atoms, 600 k-points, spin-polarised): from 30 s (2 steps) to 57 s (4 steps) on 16 vCPUs (Intel Xeon), summing to 3.4 min."]}}